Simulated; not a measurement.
{"formula": "Mg", "space_group": "Im-3m", "property": "surface energy and work function", "of": {"face": "(2 1 1)", "termination": "half a plane of Mg, with Mg at 1.45 Å beneath it as cut"}, "method": {"name": "r²SCAN on a slab", "program": "dft", "known_error": "In our r²SCAN tests, work functions were 0.2 eV too low on average and up to 0.7 (37 faces of 16 crystals), and five elements' mean surface energies within 21% of measurement; compounds' are untested."}, "notes": ["The surface stress is rough: in our test on one face of a metal, it went from 0.8 to 1.9 N/m with the mesh and the thickness.", "The cut leaves half of one plane on each side, and a face that ends in a whole plane can have very different values.", "The cut breaks 51.6 Mg–Mg (3.08 to 3.56 Å) bonds per nm², for the two new faces together.", "The slab is bare and stoichiometric. A learned potential (PET-OMat) chose its cut and starting positions, from which r²SCAN relaxed it, with its middle held. A reconstruction may have been missed, and no other thickness was tried.", "The remaining notes are on the crystal's structure and ground state.", "A real form can lie above another if it is made at high pressure or temperature. DFT can also misrank two forms, as r²SCAN puts rutile above anatase, and hcp Co above bcc."], "caution": "Some of these results are doubtful; see the notes after them.", "values": {"surface_energy_J_per_m2": 0.73, "work_function_eV": 3.71, "tensile_surface_stress_averaged_over_directions_N_per_m": 0.9, "outer_atoms_move_out_from_slab_middle_A": {"Mg": -0.06}}, "measured": ["Measured on Mg (P63/mmc): mean surface energy 0.79 J/m².", "Measured on Mg (P63/mmc): work function 3.64 eV (clean surface in vacuum).", "Measured on Mg (phase not stated): work function 3.66 eV (polycrystal or average over low-index faces).", "Measured on Mg (P63/mmc): work function 3.7 eV (in vacuum)."], "structure": {"cell": {"a": 3.558}, "sites": [["Mg", "2a", 0, 0, 0]], "relaxed_in": "r²SCAN", "starting_structure": "a calculated one from the Materials Project", "slab": {"atoms": 22, "thickness_A": 16.0, "surface_cell": {"a": 3.08, "b": 10.06, "gamma": 90.0}}}, "ground_state": {"method": "r²SCAN", "program": "dft", "energy_above_hull_meV_per_atom": 29, "magnetic_order": "none"}, "notes_on_the_results": {"notes": ["Another cut of this face, which the learned potential puts about as low or lower, wasn't calculated to the end or failed a check.", "The remaining notes are on the crystal's structure and ground state.", "The crystal lies 29 meV per atom above another structure of this formula, a measured one (COD 9012001) in space group P6_3/mmc."]}, "run_times": {"this_property": ["The learned potential PET-OMat, first guess at the structure, which DFT may not use (1 atom): 11 s on 4 vCPUs (AMD EPYC).", "The learned potential PET-OMat, screening and relaxations of candidate slabs, 3 runs (at most 112 atoms): from 26 s (1 face) to 71 s (7 faces) on 16 vCPUs (AMD EPYC), summing to 2.3 min.", "r²SCAN relaxation in a fixed cell (6 atoms, 144 k-points, cell with vacuum, 4 steps): 11 s on 4 vCPUs (AMD EPYC).", "r²SCAN relaxation in a fixed cell, 4 runs (cell with vacuum): from 7 s (9 atoms, 121 k-points, 3 steps) to 27 s (22 atoms, 48 k-points, 5 steps) on 16 vCPUs (AMD EPYC), summing to 65 s.", "r²SCAN single point, 7 runs: from 10 s (1 atom, 8,424 k-points) to 25 s (2 atoms, 4,736 k-points) on 4 vCPUs (AMD EPYC), summing to 2.0 min.", "r²SCAN single point, 3 runs (cell with vacuum): from 10 s (11 atoms, 198 k-points) to 25 s (22 atoms, 108 k-points) on 16 vCPUs (AMD EPYC), summing to 54 s.", "Together these used 78 vCPU-minutes.", "These runs were for 5 cuts of its faces together."]}}